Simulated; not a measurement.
{"material": "amorphous Ta₅₁Si₁₉Al₁₅Ti₁₅ oxide", "nominal_atomic_percent": {"Al": 4.72, "O": 68.55, "Si": 5.97, "Ta": 16.04, "Ti": 4.72}, "how_its_cells_were_made": "The learned potential PET-MAD-S 1.6 cooled 6 melts of about 100 atoms (starting temperature 3900 to 4300 K) at 87 to 94 K/ps, with its pressure corrected to DFT's, to 45% of their starting temperature, and then to 300 K in a few ps. VASP, in r²SCAN+rVV10 without spin, then relaxed each glass's atoms and volume at 0 K. Springs kept the hot anions from pairing. So fast a quench leaves more disorder than a real glass has, and the composition may really crystallise or unmix.", "cell": "Number 5 of 6. One cell's values scatter about the glass's.", "atoms_in_the_cell": {"Al": 5, "O": 67, "Si": 6, "Ta": 15, "Ti": 5}, "structure": {"method": "A learned potential's quench, last relaxed in r²SCAN+rVV10 by our DFT code.", "cubic_cell_side_angstrom": 10.763, "positions_angstrom": {"Al": [[8.11, 0.2, 3.11], [9.06, 5.71, 3.1], [10.02, 8.27, 3.89], [3.37, 5.71, 1.48], [6.78, 7.44, 4.19]], "O": [[5.96, 8.38, 2.89], [4.55, 1.5, 10.31], [8.47, 7.23, 3.92], [9.71, 3.93, 2.2], [7.71, 0.63, 6.14], [1.74, 2.93, 7.0], [1.38, 8.68, 7.86], [6.4, 8.57, 5.47], [2.57, 10.09, 0.55], [2.33, 0.26, 6.08], [10.56, 0.2, 6.39], [10.0, 6.84, 8.43], [0.34, 3.76, 10.03], [9.85, 2.75, 5.77], [5.05, 10.13, 1.12], [8.81, 4.14, 8.13], [7.29, 2.42, 1.5], [9.2, 1.55, 3.21], [0.83, 9.31, 4.01], [0.99, 1.5, 3.88], [0.99, 4.17, 4.17], [3.5, 4.99, 3.08], [6.62, 1.16, 3.68], [6.01, 3.78, 9.33], [1.72, 6.6, 5.57], [9.87, 6.46, 0.3], [3.75, 4.75, 6.15], [1.53, 5.78, 8.31], [4.68, 2.08, 2.09], [5.74, 6.09, 4.58], [3.79, 8.88, 4.36], [0.03, 10.34, 10.42], [3.26, 0.0, 2.86], [4.1, 8.32, 6.78], [6.6, 10.48, 9.67], [8.87, 4.46, 4.32], [10.08, 8.61, 2.08], [7.83, 10.17, 1.57], [5.45, 1.57, 7.58], [7.47, 5.8, 9.32], [3.43, 3.67, 9.03], [7.05, 3.27, 6.08], [8.4, 8.33, 10.32], [9.66, 1.89, 0.56], [6.28, 7.59, 0.4], [10.17, 8.21, 5.82], [4.64, 2.62, 4.97], [7.87, 6.14, 6.58], [8.35, 4.24, 0.07], [1.87, 5.54, 0.55], [8.59, 9.06, 7.66], [10.45, 5.45, 6.12], [7.8, 2.28, 9.35], [3.47, 7.44, 1.74], [7.72, 5.87, 1.97], [6.14, 3.84, 3.35], [10.72, 6.46, 3.57], [1.93, 0.55, 8.89], [4.45, 5.89, 8.65], [3.72, 8.78, 9.45], [5.01, 10.69, 5.66], [6.36, 8.01, 8.37], [8.86, 9.79, 4.22], [10.54, 1.71, 8.47], [4.55, 4.98, 0.42], [1.95, 1.9, 0.6], [1.04, 7.92, 10.35]], "Si": [[0.66, 5.61, 4.78], [8.75, 3.09, 1.18], [6.14, 2.4, 2.66], [4.61, 4.61, 9.64], [7.72, 3.99, 9.33], [4.88, 9.09, 5.59]], "Ta": [[10.3, 2.85, 3.95], [5.96, 1.56, 5.72], [2.0, 9.48, 9.61], [0.56, 5.6, 10.07], [4.27, 8.91, 2.46], [10.13, 8.62, 0.3], [8.64, 4.23, 6.24], [3.53, 0.97, 1.04], [1.94, 10.71, 4.29], [8.07, 7.23, 8.03], [4.69, 4.6, 4.43], [0.36, 1.72, 10.2], [9.0, 10.08, 6.15], [6.13, 1.46, 9.27], [0.55, 7.24, 7.0]], "Ti": [[2.67, 4.37, 7.52], [6.71, 9.39, 0.42], [7.76, 6.49, 0.35], [1.18, 1.21, 7.26], [4.64, 7.68, 8.35]]}}, "density": {"method": "The volume that VASP's r²SCAN+rVV10 gave after the learned potential's quench.", "known_error": "It was 4% from the measured density (root mean square) in 45 oxide glasses and dense films.", "g_per_cm3": 5.77}, "thermal_conductivity": {"method": "Calculated by the harmonic theory of Allen and Feldman, in r²SCAN+rVV10 without spin, by our plane-wave PAW DFT code. That relaxed the cell's atoms again at its volume, to 0.003 eV/Å, and found its force constants by perturbation theory, at 500 eV and Γ. They were interpolated to 4×4×4 wavevectors, with the long-ranged forces of the Born charges. A mode's diffusivity sums its couplings to the others by the heat flux, and we gave that sum's delta function a Gaussian's standard deviation of 1.3 meV, which is four spacings of the lower half of the modes. The modes have Bose–Einstein statistics, and the structure is frozen at every temperature. Anharmonicity, the long free paths of sound waves, any electrons' heat and a film's interfaces are left out.", "known_error": "It usually reads low, and it failed its check on films. For about 55 bulk oxide glasses at room temperature, it gave a median 0.8 of the measured value, and 0.65 to 1.1 for eight in ten. About a quarter of those were measured as diffusivities, which we multiplied by our own heat capacities. For 19 oxide and nitride films the median was 0.8 too, but that range was 0.5 to 1.6, and it predicted the changes between one laboratory's films no better than assuming none. In–Zn and In–Ga–Zn oxides read 0.45 to 0.75, and no oxide of Hf or Zr could be checked. Other temperatures are nearly unchecked, and the cold values can be much lower still, as Si₃N₄'s was at 100 K.", "at_300_k_w_per_m_k": 0.72, "along_x_y_and_z_at_300_k_w_per_m_k": [0.626, 0.776, 0.757], "by_temperature_w_per_m_k": {"100 K": 0.355, "150 K": 0.489, "200 K": 0.588, "250 K": 0.663, "300 K": 0.72, "400 K": 0.798, "500 K": 0.846, "600 K": 0.877}}, "dielectric_response": {"method": "Perturbation theory in r²SCAN+rVV10 by our DFT code, on a shifted 2×2×2 mesh, with the ions' part from the harmonic modes at Γ. One soft mode can dominate that part in a cell.", "known_error": "These weren't themselves checked against measurements. In 356 oxide cells both constants were a median 2% above those of a method in VASP, whose static constant erred by about 25% against measured oxides. That one was 1.6 to 1.8 times too high for five of nine films with much La or Zr, and only 0.4 to 0.6 of the four highest measured constants, those of Nb₂O₅, SrTa₂O₆, LaLuO₃ and a bismuth borate.", "electronic_dielectric_constant": 3.85, "static_dielectric_constant": 15.3, "mean_born_charges_e": {"Al": 3.42, "O": -2.23, "Si": 3.74, "Ta": 5.78, "Ti": 4.69}}, "run_times": ["r²SCAN+rVV10 relaxation, perturbation theory with a field and Allen–Feldman sums in our DFT code (98 atoms): 499 s on 16 vCPUs (AMD EPYC)."]}